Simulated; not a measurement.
{"formula": "C14H18Cl3NO2S", "space_group": "P2_1", "property": "relaxed structure and formation energy", "method": {"name": "r²SCAN+rVV10", "program": "dft", "known_error": "On molecular and organic crystals with hydrogen in our tests, none with a Hubbard U, it put 14 formation energies 0.1 eV per atom below their measured enthalpies, and made volumes 5% too small, on average. Its competing phases and elements may have used any of our builds. Put on one zero, their energies agreed within 0.13 meV per atom in nine of ten, but about one magnetic run in fifty ended in another state."}, "notes": ["The hull is built from a list of measured and predicted phases of these elements, in the same method. Most of those were relaxed by a learned potential and then loosely by DFT, which in a few left the potential's cell as it was.", "The formation energy leaves out zero-point energy, which matters with so much hydrogen.", "The cohesive energy is relative to free atoms, and not to free molecules.", "An organic compound can lie far above the hull and still keep, since its bonds change only over high barriers.", "The groups are judged by their atoms' distances, and leave out bonds to metals.", "A label such as C1 counts that element's sites, in the structure's order.", "The formation energy is relative to graphite, H₂ molecules, O₂ molecules, N₂ molecules, orthorhombic S₈ and Cl₂ molecules.", "Our list of phases has no other structure of this formula, so none was compared.", "In a crystal of molecules, the gap in r²SCAN+rVV10 was typically 35 to 45% narrower than by G₀W₀ in our tests."], "structure": {"cell": {"a": 10.569, "b": 5.953, "c": 13.481, "beta": 105.88}, "sites": [["C", "2a", 0.0755, 0, 0.1938], ["C", "2a", 0.1216, 0.5061, 0.4408], ["C", "2a", 0.1257, 0.5972, 0.5366], ["C", "2a", 0.1636, 0.4296, 0.0726], ["C", "2a", 0.1741, 0.6242, 0.3725], ["C", "2a", 0.1842, 0.8056, 0.5644], ["C", "2a", 0.2241, 0.3442, 0.7839], ["C", "2a", 0.232, 0.0657, 0.9245], ["C", "2a", 0.2312, 0.8347, 0.3996], ["C", "2a", 0.2364, 0.9247, 0.4961], ["C", "2a", 0.254, 0.3089, 0.9001], ["C", "2a", 0.2779, 0.9701, 0.3217], ["C", "2a", 0.3915, 0.3917, 0.9556], ["C", "2a", 0.4221, 0.9278, 0.3222], ["H", "2a", 0.0763, 0.3444, 0.4176], ["H", "2a", 0.0811, 0.5079, 0.5885], ["H", "2a", 0.0952, 0.5353, 0.0992], ["H", "2a", 0.1253, 0.2853, 0.7445], ["H", "2a", 0.1303, 0.0147, 0.8902], ["H", "2a", 0.1434, 0.2518, 0.0782], ["H", "2a", 0.167, 0.5541, 0.297], ["H", "2a", 0.1862, 0.8783, 0.6387], ["H", "2a", 0.2322, 0.5204, 0.7643], ["H", "2a", 0.2583, 0.0307, 1.0071], ["H", "2a", 0.2638, 0.473, 0.1152], ["H", "2a", 0.2715, 0.1497, 0.3375], ["H", "2a", 0.2794, 0.0894, 0.5171], ["H", "2a", 0.2949, 0.2482, 0.7552], ["H", "2a", 0.2941, 0.9606, 0.8903], ["H", "2a", 0.4023, 0.5709, 0.9427], ["H", "2a", 0.4158, 0.3607, 0.0385], ["H", "2a", 0.463, 0.3031, 0.9248], ["O", "2a", 0.0417, 0.1437, 0.2463], ["O", "2a", 0.203, 0.9183, 0.2198], ["N", "2a", 0.0085, 0.8958, 0.1062], ["S", "2a", 0.1385, 0.5018, 0.9407], ["Cl", "2a", 0.4492, 0.6422, 0.2924], ["Cl", "2a", 0.4603, 0.1045, 0.2258], ["Cl", "2a", 0.4714, 0.4981, 0.5571]], "relaxed_in": "r²SCAN+rVV10", "before_relaxation": {"source": "a measured one from the Crystallography Open Database", "space_group": "P2_1", "cell": {"a": 10.723, "b": 6.055, "c": 13.721, "beta": 105.93}, "sites": [["C", "2a", 0.0751, 0, 0.1932], ["C", "2a", 0.1227, 0.5094, 0.4385], ["C", "2a", 0.1296, 0.5984, 0.5332], ["C", "2a", 0.1625, 0.4392, 0.0679], ["C", "2a", 0.1731, 0.6269, 0.3712], ["C", "2a", 0.1866, 0.8026, 0.5598], ["C", "2a", 0.2211, 0.334, 0.7842], ["C", "2a", 0.2235, 0.0663, 0.9238], ["C", "2a", 0.229, 0.8331, 0.3973], ["C", "2a", 0.2361, 0.9209, 0.4926], ["C", "2a", 0.249, 0.3028, 0.8987], ["C", "2a", 0.2743, 0.9679, 0.3203], ["C", "2a", 0.386, 0.3794, 0.9535], ["C", "2a", 0.4163, 0.9267, 0.32], ["H", "2a", 0.0838, 0.369, 0.42], ["H", "2a", 0.0952, 0.519, 0.5796], ["H", "2a", 0.1049, 0.5321, 0.0949], ["H", "2a", 0.1322, 0.2864, 0.7509], ["H", "2a", 0.134, 0.0264, 0.8882], ["H", "2a", 0.1433, 0.2833, 0.0763], ["H", "2a", 0.1693, 0.5658, 0.3067], ["H", "2a", 0.1917, 0.8622, 0.6248], ["H", "2a", 0.231, 0.4902, 0.7692], ["H", "2a", 0.2366, 0.0518, 0.997], ["H", "2a", 0.2529, 0.4701, 0.1045], ["H", "2a", 0.2632, 0.1283, 0.3332], ["H", "2a", 0.2747, 0.0613, 0.5113], ["H", "2a", 0.2822, 0.2453, 0.759], ["H", "2a", 0.2834, 0.9677, 0.9023], ["H", "2a", 0.3941, 0.5378, 0.942], ["H", "2a", 0.4029, 0.3514, 0.0263], ["H", "2a", 0.4489, 0.298, 0.9273], ["O", "2a", 0.0426, 0.1427, 0.2439], ["O", "2a", 0.2, 0.9163, 0.2197], ["N", "2a", 0.0088, 0.895, 0.1078], ["S", "2a", 0.1376, 0.4979, 0.9366], ["Cl", "2a", 0.4444, 0.648, 0.2921], ["Cl", "2a", 0.4542, 0.0999, 0.2262], ["Cl", "2a", 0.4783, 0.4971, 0.5615]]}}, "values": {"formation_energy_eV_per_atom": -0.188, "energy_above_hull_meV_per_atom": 235, "cohesive_energy_eV_per_atom": 4.48, "band_gap_eV": 3.75, "gap_is_direct": true, "least_direct_gap_eV": 3.75, "density_g_per_cm3": 1.51, "volume_Å3_per_atom": 10.46, "magnetic_order": "none", "covalent_groups_of_non_metals_per_formula_unit": {"C14H18Cl3NO2S": 1}, "dimensions_of_bonding": 0, "is_polar": true, "nearest_neighbours_Å": {"C–H": 1.08, "C–O": 1.22, "C–N": 1.35, "C–C": 1.39, "N–S": 1.64, "C–Cl": 1.76}, "neighbours": {"C1": "2 O at 1.22 and 1.38 Å and 1 N at 1.35 Å", "C2, C3, C5, C6 and C10": "1 H at 1.08 to 1.09 Å and 2 C at 1.39 to 1.40 Å (C–C–C 120°)", "C4": "3 H at 1.09 Å and 1 S at 1.78 Å", "C7, C8 and C13": "3 H at 1.09 to 1.10 Å and 1 C at 1.52 to 1.53 Å", "C9": "3 C (1 at 1.39, 1 at 1.40 and 1 at 1.51 Å)", "C11": "3 C (2 at 1.52 and 1 at 1.53 Å) and 1 S at 1.86 Å", "C12": "1 H at 1.10 Å, 1 O at 1.42 Å and 2 C at 1.51 and 1.54 Å", "C14": "1 C at 1.54 Å and 3 Cl (1 at 1.76, 1 at 1.79 and 1 at 1.80 Å)", "H1, H2, H3, H4, H5, H6, H7, H8, H9, H10, H11, H12, H13, H14, H15, H16, H17 and H18": "1 C at 1.08 to 1.10 Å", "O1": "1 C at 1.22 Å", "O2": "2 C at 1.38 and 1.42 Å (115° apart)", "N": "1 C at 1.35 Å and 1 S at 1.64 Å (C–N–S 112°)", "S": "1 N at 1.64 Å and 2 C at 1.78 and 1.86 Å", "Cl1, Cl2 and Cl3": "1 C at 1.76 to 1.80 Å"}, "lowest_mixture_of_other_formulas": [{"formula": "C", "share_of_atoms": 0.308}, {"formula": "CH4", "space_group": "I-43m", "share_of_atoms": 0.256, "formation_energy_eV_per_atom": -0.258, "structure_is_from": "the Materials Project"}, {"formula": "(H3O)Cl", "space_group": "R3m", "share_of_atoms": 0.256, "formation_energy_eV_per_atom": -0.969, "structure_is_from": "the Materials Project"}, {"formula": "NH4Cl", "space_group": "P-43m", "share_of_atoms": 0.154, "formation_energy_eV_per_atom": -0.706, "structure_is_from": "the Materials Project"}, {"formula": "S", "share_of_atoms": 0.026}], "energy_above_that_mixture_meV_per_atom": 235}, "measured": ["Measured at 150 K: a = 10.723 Å, b = 6.055 Å, c = 13.721 Å and β = 105.93° (Lebel and Piras, The Journal of organic chemistry, 2015; COD 4036149). The relaxed volume is 4.8% smaller. In the measured cell, the relaxed fractional coordinates put every atom but H within 0.10 Å of its measured place, and every H within 0.28 Å. A measured place of H is often rough, above all where it was found with X-rays, which hardly see H and put it too near the atom that it is bonded to."], "notes_on_the_results": {"notes": ["DFT reaches this structure both by itself and after a learned potential has taken the relaxation's first steps. No distortion of lower symmetry was looked for, except any that an order of spins or orbitals brings, so the crystal may be unstable against one.", "The strongest bonds, judged by their lengths, form separate C₁₄H₁₈O₂NSCl₃ groups, and the shortest contact between those is H–N at 2.35 Å. Between atoms other than H it is C–C at 3.30 Å.", "No moments survive from a start with parallel spins.", "The band gap is direct, at the zone-boundary point k = (0, 0, 0.5). The valence bands are as high at Γ, to within 0.01 eV. The conduction bands are as low at a point near k = (0, 0.2, 0.5), to within 0.01 eV. Here k is in the reciprocal axes of the conventional cell."]}, "run_times": {"relaxation_and_ground_state": ["The learned potential PET-MAD, first guess at the structure, which DFT may not use (78 atoms): 64 s on 4 vCPUs (AMD EPYC).", "r²SCAN+rVV10 single point, 2 runs (78 atoms, 12 k-points, spin-polarised): 42 to 45 s each on 16 vCPUs (Intel Xeon).", "r²SCAN+rVV10 relaxation, 3 runs (78 atoms): from 22 s (48 k-points, 2 steps) to 74 s (8 k-points, 15 steps) on 16 vCPUs, summing to 2.3 min.", "r²SCAN+rVV10 single point with band energies, 3 runs (78 atoms, 12 k-points): from 26 s (bands at 10 k-points) to 70 s (bands at 35 k-points) on 16 vCPUs, summing to 2.2 min.", "Together these used 99 vCPU-minutes."]}}